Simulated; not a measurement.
{"formula": "Y2Rh3Sb", "space_group": "P6_3/mmc", "property": "relaxed structure and formation energy", "method": {"name": "r²SCAN", "program": "dft", "known_error": "On alloys and other crystals with few anions or none in our tests, it missed measured formation enthalpies by 0.05 eV per atom and volumes by 1.5% on average. Its competing phases and elements may have used any of our builds. Put on one zero, their energies agreed within 0.13 meV per atom in nine of ten, but about one magnetic run in fifty ended in another state."}, "notes": ["A learned potential took the relaxation's first steps, and DFT finished it. No distortion of lower symmetry was looked for, except any that an order of spins or orbitals brings, so the crystal may be unstable against one.", "The values with spin–orbit coupling rest on a further run, with no atom moved. All the others leave it out.", "The hull is built from a list of measured and predicted phases of these elements, in the same method. Most of those were relaxed by a learned potential and then loosely by DFT, which in a few left the potential's cell as it was.", "In our tests the cohesive energies of 22 transition metals missed by 0.4 eV per atom on average, and a compound carries its elements' errors in proportion.", "The states at the Fermi level are averaged over about 0.1 eV.", "The formation energy is relative to hcp Y (ferromagnetic in r²SCAN, unlike the real metal; the moments lower that metal by about 40 meV per Y atom), fcc Rh and rhombohedral Sb.", "Our list of phases has no other structure of this formula, so none was compared."], "structure": {"cell": {"a": 5.602, "c": 8.326}, "sites": [["Y", "4f", "1/3", "2/3", 0.0625], ["Rh", "6h", 0.8269, 0.6538, 0.25], ["Sb", "2a", 0, 0, 0]], "relaxed_in": "r²SCAN", "before_relaxation": {"source": "a calculated one from the Alexandria database", "space_group": "P6_3/mmc", "cell": {"a": 5.646, "c": 8.355}, "sites": [["Y", "4f", "1/3", "2/3", 0.0629], ["Rh", "6h", 0.8268, 0.6536, 0.25], ["Sb", "2a", 0, 0, 0]]}}, "values": {"formation_energy_eV_per_atom": -0.909, "energy_above_hull_meV_per_atom": 36, "cohesive_energy_eV_per_atom": 5.43, "band_gap_eV": 0.0, "states_at_fermi_level_per_eV_per_atom": 0.45, "unenhanced_sommerfeld_coefficient_mJ_per_K2_per_mol_of_atoms": 1.06, "density_g_per_cm3": 8.93, "volume_Å3_per_atom": 18.86, "magnetic_order": "none", "formation_energy_with_spin_orbit_eV_per_atom": -0.905, "band_gap_with_spin_orbit_eV": 0.0, "states_at_fermi_level_with_spin_orbit_per_eV_per_atom": 0.45, "dimensions_of_bonding": 3, "is_polar": false, "nearest_neighbours_Å": {"Rh–Sb": 2.67, "Y–Rh": 3.03}, "neighbours": {"Y": "9 Rh (3 at 3.03 and 6 at 3.21 Å), 4 Y (1 at 3.12 and 3 at 3.40 Å) and 3 Sb at 3.28 Å", "Rh": "2 Sb at 2.67 Å, 4 Rh (2 at 2.69 and 2 at 2.91 Å) and 6 Y (2 at 3.03 and 4 at 3.21 Å)", "Sb": "6 Rh at 2.67 Å and 6 Y at 3.28 Å [icosahedron]"}, "lowest_mixture_of_other_formulas": [{"formula": "YRh2", "space_group": "Fd-3m", "share_of_atoms": 0.5, "formation_energy_eV_per_atom": -0.774, "structure_is_from": "the Materials Project"}, {"formula": "YRhSb", "space_group": "Pnma", "share_of_atoms": 0.5, "formation_energy_eV_per_atom": -1.116, "structure_is_by_analogy": true}], "energy_above_that_mixture_meV_per_atom": 36}, "notes_on_the_results": {"notes": ["No lower state came from starting with parallel spins."]}, "run_times": {"relaxation_and_ground_state": ["The learned potential PET-MAD, first guess at the structure, which DFT may not use (12 atoms): 15 s on 4 vCPUs (AMD EPYC).", "r²SCAN single point, 5 runs (12 atoms): from 11 s (245 k-points, light settings) to 22 s (486 k-points) on 4 vCPUs (AMD EPYC), summing to 81 s.", "r²SCAN relaxation (12 atoms, 245 k-points, 4 steps): 9 s on 16 vCPUs (AMD EPYC).", "r²SCAN single point with band energies (12 atoms, 245 k-points, bands at 95 k-points): 9 s on 16 vCPUs (AMD EPYC).", "r²SCAN single point with density of states (12 atoms, 100 k-points, 800-point k-mesh for the density of states): 23 s on 4 vCPUs (AMD EPYC).", "r²SCAN+SOC single point with density of states (12 atoms, 100 k-points, 800-point k-mesh for the density of states): 91 s on 16 vCPUs (AMD EPYC).", "Together these used 37 vCPU-minutes."]}}